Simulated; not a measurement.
{"formula": "GdHCl2", "space_group": "P6_3/mmc", "property": "magnetic ground state among collinear orders", "method": {"name": "r²SCAN+rVV10", "program": "dft", "known_error": "On compounds whose moments are Gd's in our tests, it told rightly whether a magnet has a net moment or is an antiferromagnet in 74 of 88, and gave a net moment to 14 of the 68 antiferromagnets. Its competing phases and elements may have used any of our builds. Put on one zero, their energies agreed within 0.13 meV per atom in nine of ten, but about one magnetic run in fifty ended in another state."}, "notes": ["The moments are spins alone, and a site's is that within a sphere whose radius is about 0.4 of its atom's shortest bond.", "The gap of a halide in r²SCAN+rVV10 is typically 25 to 35% too narrow, by our tests.", "The nearest spins form triangles, whose three spins can't all be opposed. So a non-collinear order, which this search leaves out, may be lower."], "caution": "Some of these results are doubtful; see the notes after them.", "values": {"magnetic_order": "antiferromagnetic", "kind_of_order_is_decided_in_this_method": true, "net_moment_μB_per_formula_unit": 0.0, "site_moments_μB": {"Gd": [6.83, -6.83]}, "list_of_orders": [{"order": "the ground state's order (spins opposed in 2/3 of the Gd–Gd pairs at 3.78 Å, none at 6.46 Å and 2/3 at 6.55 Å)", "energy_meV_per_magnetic_atom": -3.6}, {"order": "spins opposed in 2/3 of the Gd–Gd pairs at 3.78 Å, half at 6.46 Å and 2/3 at 6.55 Å", "energy_meV_per_magnetic_atom": -3.6}, {"order": "spins opposed in 2/3 of the Gd–Gd pairs at 3.78 Å, all at 6.46 Å and 1/3 at 6.55 Å", "energy_meV_per_magnetic_atom": -3.6}, {"order": "spins opposed in 2/3 of the Gd–Gd pairs at 3.78 Å, all at 6.46 Å and 2/3 at 6.55 Å", "energy_meV_per_magnetic_atom": -3.6}, {"order": "parallel spins", "energy_meV_per_magnetic_atom": 0}]}, "structure": {"cell": {"a": 3.782, "c": 12.927}, "sites": [["Gd", "2b", 0, 0, 0.25], ["H", "2c", "1/3", "2/3", 0.25], ["Cl", "4f", "1/3", "2/3", 0.6139]], "relaxed_in": "r²SCAN+rVV10", "starting_structure": "a calculated one from the Open Quantum Materials Database"}, "ground_state": {"method": "r²SCAN+rVV10", "program": "dft", "energy_above_hull_meV_per_atom": 0}, "notes_on_the_results": {"notes": ["By their coarse meshes of k-points, the list's energies can be several meV off.", "Spins are opposed in 2/3 of the Gd–Gd pairs at 3.78 Å. The spins form alternating (100) layers, 3.3 Å apart.", "This is the lowest state found from eight collinear starts. The list's distances and energies, per Gd, are from rougher runs with fewer k-points, on the structure relaxed from parallel spins. With the full k-points, and relaxed only where that promised a gain, this state lies 3.6 meV per Gd below parallel spins. Relaxing this order promised next to no gain, so its structure is the one to which the parallel start relaxed. The list leaves out further states, from −3.6 up."]}}